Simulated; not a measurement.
{"formula": "CsTl2AgBr4", "space_group": "Cmcm", "property": "band gap", "method": {"name": "HSE06, without phonons or spin–orbit coupling, but for the values that name the coupling", "program": "dft", "known_error": "In our tests on ten halides of Tl or Pb, HSE06 without spin–orbit coupling missed the measured gap by 0.3 eV on average, either way."}, "notes": ["HSE06's band edges were sought on its k-mesh, at points where the ground state's bands lie at or near their edges, and where its own levels pointed to a narrower gap. So a place that symmetry doesn't fix is usually taken from those bands, and is only rough.", "The change that spin–orbit coupling makes to the gap is from HSE06 made self-consistent with it.", "In our tests on five halides of Tl or Pb, HSE06's gap with the coupling was 0.4 to 1.0 eV narrower than the measured one.", "Coordinates of k are in the reciprocal axes of the conventional cell."], "structure": {"cell": {"a": 4.581, "b": 15.794, "c": 16.082}, "sites": [["Cs", "4c", 0, 0.1078, 0.25], ["Tl", "8f", 0, 0.3676, 0.0523], ["Ag", "4c", 0, 0.8395, 0.25], ["Br", "4a", 0, 0, 0], ["Br", "4c", 0, 0.4321, 0.25], ["Br", "8f", 0, 0.2719, 0.6232]], "relaxed_in": "r²SCAN+rVV10", "starting_structure": "a calculated one from the Alexandria database"}, "values": {"band_gap_eV": 3.3, "gap_type": "indirect, but nearly direct", "valence_top_at": "zone-boundary point k = (0, 1, 0)", "conduction_bottom_at": "near k = (0, 0.5, 0)", "least_direct_gap_eV": 3.32, "least_direct_gap_at": "zone-boundary point k = (0, 1, 0)", "band_gap_with_spin_orbit_eV": 3.13, "gap_type_with_spin_orbit": "direct, or nearly so", "least_direct_gap_with_spin_orbit_eV": 3.13}, "ground_state": {"method": "r²SCAN+rVV10", "program": "dft", "energy_above_hull_meV_per_atom": 41, "band_gap_eV": 2.77, "band_gap_with_spin_orbit_eV": 2.61, "magnetic_order": "none"}, "notes_on_the_results": {"notes": ["At their nearest, the two edges' k-points lie 0.20 Å⁻¹ apart."]}, "run_times": {"this_property": ["HSE06 single point with band energies (16 atoms, 20 k-points, bands at 5 k-points): 20 s on 32 vCPUs (AMD EPYC).", "HSE06 single point with band energies (16 atoms, 12 k-points, bands at 1 k-point): 12 s on 16 vCPUs (AMD EPYC).", "HSE06+SOC single point with band energies (16 atoms, 12 k-points, bands at 1 k-point): 59 s on 32 vCPUs (AMD EPYC).", "Together these used 45 vCPU-minutes."]}}